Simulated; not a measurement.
{"property": "XPS core-level shifts at a defect", "host": "orthorhombic Si₂N₂O", "formula": "Si2N2O", "space_group": "Cmc2_1", "defect": "B on a site of Si next to an interstitial H", "symbol": "B_Si–H_i(0)", "charge": 0, "series": ["Core-level shifts of B in orthorhombic Si₂N₂O", "Core-level shifts of the host's atoms around a guest on a site of Si next to an interstitial H in orthorhombic Si₂N₂O"], "method": "Every value is calculated by DFT, and not measured, in the plane-wave PAW program VASP 6.6.1. The cell has 160 sites, on a lattice from r²SCAN in our DFT code, with one mean-value k-point, a cutoff of 410 eV and the PAW files B_GW, H, N, O and Si_GW. The start is the lowest state of this charge in an earlier search of many sites, shapes and spins, in r²SCAN and HSE06. Its relaxation is in the meta-GGA r²SCAN, as a closed shell. That state's bonds, charges and core levels are used to choose at most three atoms, within 5.5 Å of the defect. On that structure, r²SCAN, the screened hybrid HSE06 and the GGA PBEsol give each one's binding energy as the difference of two total energies (ΔSCF), without and with a whole core hole. Its electron leaves the cell, the valence electrons relax, and the atoms and the other core electrons are held. The hole has no spin, and there is no spin–orbit coupling. Such an energy holds a constant of the PAW file, so only its shift is given, from a reference in the same supercell. Our own code aligns each cell with the perfect one by its far atoms' core levels, and takes out the potential of a charged defect's images, as Kumagai and Oba's point charges (Phys. Rev. B 89, 195205) in the crystal's calculated static permittivity. Bader charges are from critic2, with the smooth valence density summed in the whole density's basins, so they can differ from all-electron ones. The warm-ups start from neutral atoms' density, which in a charged cell draws a harmless warning from VASP's mixer (BRMIX).", "definitions": "A positive shift is to a higher binding energy. It's that between two peaks of one sample, with one Fermi level, in the limit of few defects. A defect that moves the Fermi level also moves all the peaks together, which isn't counted. A charged defect's own potential is counted, with no screening by free carriers or by a nearby defect of the other sign. The initial-state part is from the Kohn–Sham core level in the ground state, and the screening part is the rest, which is negative where the electrons screen the hole better than at the reference. The final state is the one that an SCF with a closed shell reached, and there are no satellites, widths or intensities. Few atoms lie beside a dilute defect, so a shift doesn't show that its peak could be seen. A small v is a vacancy.", "lab_check": "This method missed its lab check, whose mark was a mean miss of 25%. On 36 shifts of a host's atom with one or two known bonds changed, r²SCAN's mean miss was 0.63 eV, or 56% of the measured shifts' mean size (59% in HSE06 and 52% in PBEsol). Of the 34 that were measured at 0.3 eV or more, it gave 33 the right sign and 1 almost no shift, but it gave the smaller shift of Si–H in silicon the wrong sign. All are lines of O, C, Si, Ge or As, so no metal's line was checked, and none was measured at a lone defect in a bulk crystal. They are of the same bond at a surface, at an interface or in a film, where its strain, screening and charge differ. Our shift was too large in 13 of the 14 where our defect was charged (mostly O–H), and too small in 15 of the 22 where it was neutral. On 6 shifts between two forms of a guest, mostly in heavily doped or implanted samples, r²SCAN's mean miss was 2.55 eV (89%), with every sign right. Most of that miss is from two shifts in SiO₂ between forms of opposite charge, which it made about 2.5 times too large.", "known_error": "In our tests in r²SCAN, a cell about twice as large moved 35 shifts at 16 charged defects by a mean 0.02 eV (1.5% of their mean size) and at most 0.08, and 12 shifts at 6 neutral ones by a mean 0.04 eV (6%) and at most 0.15, at a deep defect in silicon. A cutoff of 600 eV with harder PAW files for the light elements moved 20 shifts by a mean 0.01 eV (0.7%). Like atoms' core levels in the perfect cells differ by up to 0.04 eV, and mostly by under 0.01, so a shift of under 0.1 eV means little. Searching 61 defects again, with three times the random moves, found a lower state at 7 of their 183 stable charges (4%).", "notes": ["H has no core level.", "In our test on one pair of gas molecules, the frozen core of this PAW file for B made the B 1s shift 7% larger than all-electron ΔSCF's in PySCF."], "lines": [{"line": "B 1s", "atom": "B1", "which": "the defect's own B", "neighbours_in_r²SCAN": "3 N at 1.48 to 1.49 Å", "Bader_charge_in_r²SCAN_e": 2.24, "against": "the line of B_Si(-1) in the same crystal", "shift_eV": {"r²SCAN": 0.39, "HSE06": 0.45, "PBEsol": 0.32}, "agreement_between_methods": "The three methods agree on the sign. They span 0.13 eV, or 34% of their mean size.", "parts_in_r²SCAN_eV": {"initial_state": 0.54, "screening": -0.15}, "alignment_and_images_included_in_r²SCAN_eV": 0.56, "reference_sites_in_r²SCAN": [{"neighbours": "1 O at 1.48 Å and 3 N at 1.60 to 1.61 Å", "Bader_charge_e": 2.29}]}, {"line": "N 1s", "atom": "N6", "which": "the N whose bonds the defect changes most, or one of several such, which is on or near a site of its own, 1.5 Å from the nearest part of the defect", "neighbours_in_r²SCAN": "1 B at 1.49 Å and 2 Si at 1.74 to 1.75 Å", "Bader_charge_in_r²SCAN_e": -2.27, "against": "the line of N in the perfect crystal", "shift_eV": {"r²SCAN": 0.12, "HSE06": 0.13, "PBEsol": 0.12}, "agreement_between_methods": "The three methods agree on the sign. They span 0.01 eV, or 8% of their mean size.", "parts_in_r²SCAN_eV": {"initial_state": 0.19, "screening": -0.07}, "alignment_and_images_included_in_r²SCAN_eV": -0.04, "reference_sites_in_r²SCAN": [{"neighbours": "3 Si at 1.72 to 1.73 Å", "Bader_charge_e": -2.31}]}, {"line": "O 1s", "atom": "O3", "which": "an O that is bonded to H, and is on or near a site of its own, 1.0 Å from the nearest part of the defect", "neighbours_in_r²SCAN": "1 H at 0.96 Å and 1 Si at 1.64 Å", "Bader_charge_in_r²SCAN_e": -1.46, "against": "the line of O in the perfect crystal", "shift_eV": {"r²SCAN": 0.54, "HSE06": 0.55, "PBEsol": 0.47}, "agreement_between_methods": "The three methods agree on the sign. They span 0.08 eV, or 15% of their mean size.", "parts_in_r²SCAN_eV": {"initial_state": 0.22, "screening": 0.32}, "alignment_and_images_included_in_r²SCAN_eV": -0.04, "reference_sites_in_r²SCAN": [{"neighbours": "2 Si at 1.63 Å", "Bader_charge_e": -1.64}]}], "structure_in_r²SCAN": {"shape": "One B lies 0.60 Å from a 4-fold site of Si, with 3 N at 1.48 to 1.49 Å. One H lies between the sites, with 1 O at 0.96 Å. Those two atoms are 2.59 Å apart.", "largest_force_eV_per_Å": 0.03, "triplet_above_the_closed_shell_at_this_structure_and_k_point_eV": 5.98, "nearest_and_most_shifted_atoms": {"columns": "atom, x, y and z (Å from the defect's middle), Bader charge (e), and initial-state shift (eV; B 1s, N 1s, O 1s and Si 2p) from its own site in the perfect crystal, or for one of the defect's own atoms from its reference", "rows": ["B1 1.042 -0.722 -0.268 +2.24 +0.54", "H2 -1.041 0.722 0.269 +0.65 –", "O3 -1.238 -0.210 0.118 -1.46 +0.22", "N4 0.978 -0.776 -1.747 -2.27 -0.04", "N5 0.961 -2.009 0.471 -2.27 -0.06", "N6 1.414 0.524 0.458 -2.27 +0.19", "Si7 -2.796 -0.590 -0.230 +3.12 -0.13", "N8 -3.740 0.642 0.517 -2.31 +0.01", "Si9 1.776 -3.353 -0.242 +3.12 -0.15", "Si10 1.770 0.480 -2.633 +3.12 -0.11", "Si11 1.755 0.457 2.159 +3.12 -0.03", "Si12 0.482 -2.222 -2.576 +3.12 -0.04", "Si13 0.477 -2.208 2.119 +3.13 -0.04", "Si14 1.751 2.087 -0.248 +3.12 +0.03", "O15 -1.131 2.882 2.418 -1.64 +0.12", "N16 1.388 1.999 -1.918 -2.31 -0.09", "N17 0.811 3.331 0.506 -2.31 +0.12", "N18 0.819 -0.741 2.943 -2.31 -0.13", "N19 1.379 -3.519 -1.900 -2.31 -0.13"]}, "references": {"B_Si(-1)": "One B lies on a 4-fold site of Si, with 1 O at 1.48 Å and 3 N at 1.60 to 1.61 Å."}, "primitive_cell_Å": ["0.0000 0.0000 4.8559", "4.4423 2.7505 0.0000", "-4.4423 2.7505 0.0000"], "supercell_matrix": [[-2, 2, 1], [-2, -2, -1], [0, -2, 1]], "nearest_image_Å": 13.5}, "run_times": ["r²SCAN relaxation in VASP, with core levels and a triplet's single point, 2 runs (160 to 161 atoms): 632 to 1,324 s each on 16 vCPUs (AMD EPYC).", "r²SCAN relaxation of the perfect cell in VASP, with core levels (160 atoms): 292 s on 16 vCPUs (AMD EPYC).", "r²SCAN single point in VASP, and its Bader charges in critic2, 3 runs (160 to 161 atoms): 187 to 437 s each on 16 vCPUs (AMD EPYC).", "r²SCAN single points without a core hole and with each, in VASP, from a semilocal warm-up, 4 runs (160 to 161 atoms): 329 to 931 s each on 16 vCPUs (AMD EPYC).", "HSE06 single point without a core hole, in VASP, from a semilocal warm-up, 3 runs (160 to 161 atoms): 802 to 1,056 s each on 16 vCPUs (AMD EPYC).", "HSE06 single point with a core hole, in VASP, from a semilocal warm-up, 6 runs (160 to 161 atoms): 564 to 839 s each on 16 vCPUs (AMD EPYC, Intel Xeon).", "PBEsol single points without a core hole and with each, in VASP, from a semilocal warm-up, 4 runs (160 to 161 atoms): 149 to 425 s each on 16 vCPUs (AMD EPYC, Intel Xeon).", "PBEsol single point without a core hole, in VASP, from a semilocal warm-up (160 atoms): 70 s on 16 vCPUs (AMD EPYC)."]}